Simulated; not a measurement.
{"formula": "Bi2O2S", "space_group": "I4/mmm", "property": "band gap", "method": {"name": "HSE06, without phonons or spin–orbit coupling, but for the values that name the coupling", "program": "dft", "known_error": "In our tests on 56 compounds of Tl, Pb or Bi, HSE06 without spin–orbit coupling missed the measured gap by 0.5 eV on average, and was usually too wide."}, "notes": ["HSE06's band edges were sought on its k-mesh, at points where the ground state's bands lie at or near their edges, and where its own levels pointed to a narrower gap. So a place that symmetry doesn't fix is usually taken from those bands, and is only rough.", "The change that spin–orbit coupling makes to the gap is from HSE06 made self-consistent with it.", "In our tests on 16 gaps under 4 eV, HSE06 with the coupling was 0.2 eV narrower than measured on average, and it can be 1 eV narrower in an ionic crystal.", "Coordinates of k are in the reciprocal axes of the conventional cell."], "values": {"band_gap_eV": 1.55, "gap_type": "indirect", "valence_top_at": "near k = (0.37, 0.1, 0)", "conduction_bottom_at": "Γ", "least_direct_gap_eV": 2.36, "least_direct_gap_at": "Γ", "band_gap_with_spin_orbit_eV": 1.27, "least_direct_gap_with_spin_orbit_eV": 2.05}, "structure": {"cell": {"a": 3.839, "c": 12.029}, "sites": [["Bi", "4e", 0, 0, 0.356], ["O", "4d", 0, 0.5, 0.25], ["S", "2a", 0, 0, 0]], "relaxed_in": "r²SCAN", "starting_structure": "a calculated one from the Alexandria database"}, "ground_state": {"method": "r²SCAN", "program": "dft", "energy_above_hull_meV_per_atom": 0, "band_gap_eV": 1.21, "band_gap_with_spin_orbit_eV": 0.94, "magnetic_order": "none"}, "run_times": {"this_property": ["HSE06 single point with band energies, 2 runs (5 atoms): 8 s (75 k-points, bands at 2 k-points) and 11 s (147 k-points, bands at 6 k-points) on 16 vCPUs (AMD EPYC).", "HSE06+SOC single point with band energies (5 atoms, 75 k-points, bands at 2 k-points): 38 s on 16 vCPUs (Intel Xeon).", "Together these used 15 vCPU-minutes."]}}